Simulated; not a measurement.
{"formula": "BeSiP2", "space_group": "I-42d", "property": "point defect", "of": {"defect": "interstitial H"}, "method": {"name": "r²SCAN supercell at one k-point, searched from several starting structures in PBEsol, corrected for its size, and set against HSE06's band edges", "program": "VASP 6.6.1, with our DFT code for the band edges and the permittivity, and pydefect 0.10.1 for the correction", "known_error": "Hydrogen's levels were 0.07 eV from measured ones on average in eight semiconductors; formation energies were 0.5 eV off for Schottky and Frenkel pairs, nearly all in halides, and a like calculation of neutral oxygen vacancies was 0.8 eV off."}, "notes": ["Charges from +1 to −1 were calculated, in a supercell of 48 atoms whose images lie 9.6 Å apart. There, at one mean-value k-point, away from Γ, VASP relaxed nine defect structures with PBEsol, and then, with r²SCAN, the best at each charge that the defect held. A relaxation stops, often at its first step in the second functional, once it is predicted to gain under 4 meV more in the first or 8 meV in the second, and that gain is counted. One that runs out of steps may have up to 50 meV left. The size correction (after Kumagai and Oba) uses a static permittivity of 9.7 to 10.1 by axis.", "H₂ is taken as no richer than at 1000 K and 1 bar, and all else is at 0 K.", "Only its likeliest places were calculated, so a lower one may have been missed. Only the nearest neighbours are listed, so longer bonds may be left out.", "The remaining notes are on the crystal's structure and ground state.", "The gap in r²SCAN is typically 20 to 30% too narrow, by our tests."], "values": {"host_band_gap_eV": 1.87, "stable_charges": [1, -1], "transition_levels": [{"charges": "+1/-1", "above_valence_band_eV": 1.34, "below_conduction_band_eV": 0.54}], "formation_energy_with_fermi_level_at_valence_band_top_eV": {"+1": 0.93, "-1": 3.61}, "formation_energy_with_fermi_level_in_mid_gap_eV": 1.87, "growth_for_these_energies": {"favours_the_defect": "most", "chemical_potentials_from_elements_at_0_K_eV": {"H": -0.71}, "in_equilibrium_with": ["H₂ gas at 1000 K and 1 bar"]}}, "structure": {"cell": {"a": 5.117, "c": 10.201}, "sites": [["Be", "4a", 0, 0, 0], ["Si", "4b", 0, 0, 0.5], ["P", "8d", 0.2367, 0.25, 0.125]], "relaxed_in": "r²SCAN", "starting_structure": "a calculated one from the Alexandria database"}, "ground_state": {"method": "r²SCAN", "program": "our DFT code", "energy_above_hull_meV_per_atom": 0, "magnetic_order": "none"}, "notes_on_the_results": {"notes": ["Aligned by the mean electrostatic potential, HSE06's valence-band top lies 0.33 eV below r²SCAN's, and its conduction-band bottom 0.07 eV above r²SCAN's, whose gap is 1.47 eV with the supercell's settings. Unless it is said below, a deep level stays put while those edges move, so its depth changes by that edge's shift.", "The level (+1/−1) takes more than one electron at once (negative U), and there the charge 0 lies 0.49 eV higher by a hydrogen-like estimate.", "At a charge of +1, it has 1 P at 1.42 Å and 1 Be at 1.62 Å. At a charge of −1, it has 2 Si at 1.72 to 1.84 Å."]}, "run_times": {"this_property": ["Our DFT code, r²SCAN single point (8 atoms, 75 k-points): 4 s on 4 vCPUs (Intel Xeon 6975P-C).", "Our DFT code, HSE06 single point with band energies (8 atoms, 147 k-points, bands at 2 k-points): 4.2 min on 16 vCPUs (Intel Xeon).", "Our DFT code, r²SCAN single point with band energies (8 atoms, 147 k-points, bands at 4 k-points): 6 s on 4 vCPUs (Intel Xeon).", "Our DFT code, r²SCAN DFPT Γ-point phonons, permittivity and Born charges with their ground state (8 atoms, 200 k-points, 600-point k-mesh for the density and further k-points of its own for the field's response): 17 s on 16 vCPUs (AMD EPYC).", "pydefect, finite-size charge corrections, 9 runs: 2 to 3 s each on 4 vCPUs (AMD EPYC), summing to 24 s.", "Its runs, timed or not, include those on the perfect crystal, and any on an element, but not those behind its hull of competing phases."]}}